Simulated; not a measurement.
{"formula": "CaSn3I8", "space_group": "R-3m", "property": "Bader charges", "method": {"name": "r²SCAN+rVV10, with Bader's analysis of the density", "program": "our DFT code", "known_error": "In our tests on over 100 crystals, our DFT code's and VASP's mean charges of an element differed by 0.01 e in the median, and by about 0.3 e at most, in perchlorates, where our DFT code's match a calculation with all the electrons."}, "notes": ["Sites are numbered by element in the order of the structure's list, and are given only where an element's atoms differ by 0.05 e or more.", "A Bader charge is not an oxidation state: in a salt it's usually smaller, and in an alloy it also counts how the atoms share the space.", "Our own script averages the atoms' charges, and gives any maximum of the density on a bond between two like atoms of a non-metal or metalloid to those atoms.", "The values leave out spin–orbit coupling.", "The remaining notes are on the crystal's structure and ground state.", "The gap of a halide in r²SCAN+rVV10 is typically 25 to 35% too narrow, by our tests.", "With spin–orbit coupling a gap in r²SCAN+rVV10 is usually too narrow, so it needn't be nearer the real one than the gap without."], "values": {"mean_charges_e": {"Ca": 1.52, "Sn": 0.96, "I": -0.55}, "charges_of_unlike_sites_e": {"I1": -0.48, "I2": -0.48, "I3": -0.48, "I4": -0.76}, "mean_basin_volumes_Å3": {"Ca": 14.5, "Sn": 25.1, "I": 49.3}}, "structure": {"cell": {"a": 4.474, "c": 84.3}, "sites": [["Ca", "3a", 0, 0, 0], ["Sn", "3b", 0, 0, 0.5], ["Sn", "6c", 0, 0, 0.4166], ["I", "6c", 0, 0, 0.0612], ["I", "6c", 0, 0, 0.1446], ["I", "6c", 0, 0, 0.2279], ["I", "6c", 0, 0, 0.3123]], "relaxed_in": "r²SCAN+rVV10", "starting_structure": "a calculated one, made by putting other elements into a structure from the Materials Project or the Crystallography Open Database and relaxing it with the learned potential PET-OMat"}, "ground_state": {"method": "r²SCAN+rVV10", "program": "our DFT code", "energy_above_hull_meV_per_atom": 1, "magnetic_order": "none"}, "run_times": {"this_property": ["Our DFT code, r²SCAN+rVV10 single point with Bader charges (12 atoms, 100 k-points): 52 s on 4 vCPUs (Intel Xeon)."]}}